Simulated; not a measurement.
{"formula": "C8H20BiCuI5N", "space_group": "P-1", "property": "orbital make-up of the electronic states", "method": {"name": "r²SCAN+rVV10, with Löwdin's projections of the states", "program": "our DFT code", "known_error": "In our tests on 61 crystals, our DFT code and VASP agreed within 0.05 eV on a centre and 1 point on a share nine times in ten, but another choice of orbitals often changes a share by 10 to 60% of itself, and typically moves a centre by 0.1 eV, or by 0.3 for an early metal's d and 0.7 for a metal's p."}, "notes": ["Our DFT code projects the states on free atoms' orbitals, made orthogonal by Löwdin's method, and our own script averages over energy, so counts and shares are approximate.", "A shell's centre is the mean energy of the middle 80% of its filled states, over all its element's atoms, and its marks are the means around their 10% and 90% points. Its count includes its share of the bonds, so a formally empty shell has one too.", "Energies are from the valence-band top, and states are counted down to −12 eV, or −17 for Bi 6s. A shell may have gaps between its marks, so its centre is a mean and needn't be a level. Weight in a distant band can pull a mark far out, and the centre too.", "The shares of the highest filled and the lowest empty state are means over any states that are degenerate with them. Those within 0.3 eV can differ, since a flatter band nearby can outweigh that state.", "The rest of the states lies in shells that aren't named, such as most elements' outer s, or in no orbital, as between the atoms. Most metals' empty p shells aren't projected on, so their neighbours' counts and shares take in part of that weight.", "These states are calculated without spin–orbit coupling, which would split Bi 6p and I 5p.", "The remaining notes are on the crystal's structure and ground state.", "r²SCAN binds monovalent Cu in halides too weakly against divalent Cu and the metal, by 0.3 to 0.5 eV for each Cu atom in our tests against measurement. So it makes the real CuCl, CuBr and CuI unstable, and halides with less Cu too stable.", "r²SCAN+rVV10 puts Cu's and Ag's filled d levels too high, so such a compound's gap is typically 0.6 to 1.1 eV too narrow, and can close.", "With spin–orbit coupling a gap in r²SCAN+rVV10 is usually too narrow, so it needn't be nearer the real one than the gap without."], "caution": "Some of these results are doubtful; see the notes after them.", "structure": {"cell": {"a": 8.469, "b": 10.606, "c": 11.22, "alpha": 91.68, "beta": 100.03, "gamma": 98.59}, "sites": [["N", "2i", 0.2215, 0.0778, 0.31], ["H", "2i", 0.0066, 0.0477, 0.3801], ["H", "2i", 0.0636, 0.8026, 0.7766], ["H", "2i", 0.0334, 0.9614, 0.1913], ["H", "2i", 0.0592, 0.7324, 0.6322], ["H", "2i", 0.0534, 0.8729, 0.421], ["H", "2i", 0.102, 0.315, 0.292], ["H", "2i", 0.1016, 0.1112, 0.138], ["H", "2i", 0.1189, 0.8038, 0.2968], ["H", "2i", 0.1617, 0.1638, 0.4633], ["H", "2i", 0.1759, 0.9398, 0.02], ["H", "2i", 0.2177, 0.7876, 0.4446], ["H", "2i", 0.2884, 0.8833, 0.1483], ["H", "2i", 0.3179, 0.246, 0.2357], ["H", "2i", 0.328, 0.0148, 0.4754], ["H", "2i", 0.3538, 0.0352, 0.0957], ["H", "2i", 0.3671, 0.3125, 0.4561], ["H", "2i", 0.3869, 0.9486, 0.3462], ["H", "2i", 0.45, 0.1324, 0.2642], ["H", "2i", 0.4496, 0.6824, 0.5975], ["H", "2i", 0.4878, 0.1912, 0.4907], ["Bi", "2i", 0.3702, 0.3759, 0.8223], ["Cu", "2i", 0.1525, 0.55, 0.048], ["C", "2i", 0.0163, 0.2328, 0.3085], ["C", "2i", 0.0976, 0.1298, 0.3725], ["C", "2i", 0.1412, 0.0285, 0.1824], ["C", "2i", 0.1598, 0.8539, 0.3856], ["C", "2i", 0.2481, 0.9688, 0.1097], ["C", "2i", 0.2837, 0.972, 0.3838], ["C", "2i", 0.3639, 0.1811, 0.3021], ["C", "2i", 0.4448, 0.2532, 0.4204], ["I", "2i", 0.079, 0.3116, 0.9677], ["I", "2i", 0.1627, 0.4426, 0.6075], ["I", "2i", 0.3176, 0.0962, 0.7496], ["I", "2i", 0.3164, 0.5622, 0.2717], ["I", "2i", 0.3734, 0.6652, 0.9249]], "relaxed_in": "r²SCAN+rVV10", "starting_structure": "a measured one from the Crystallography Open Database"}, "values": {"filled_shells": {"N 2p": {"electrons_per_atom": 2.5, "centre_eV": -7.05, "lower_mark_eV": -10.3, "upper_mark_eV": -4.2}, "H 1s": {"electrons_per_atom": 0.6, "centre_eV": -5.79, "lower_mark_eV": -9.7, "upper_mark_eV": -4.0}, "Bi 6s": {"electrons_per_atom": 2.0, "centre_eV": -10.87, "lower_mark_eV": -13.4, "upper_mark_eV": -5.1}, "Bi 6p": {"electrons_per_atom": 2.0, "centre_eV": -3.66, "lower_mark_eV": -4.3, "upper_mark_eV": -2.3}, "Cu 3d": {"electrons_per_atom": 9.9, "centre_eV": -1.01, "lower_mark_eV": -2.6, "upper_mark_eV": -0.2}, "C 2p": {"electrons_per_atom": 3.0, "centre_eV": -5.83, "lower_mark_eV": -8.7, "upper_mark_eV": -4.1}, "I 5p": {"electrons_per_atom": 5.4, "centre_eV": -2.19, "lower_mark_eV": -4.0, "upper_mark_eV": -0.9}}, "shares_within_0.3_eV_of_the_valence_band_top_percent": {"Cu 3d": 63, "I 5p": 34, "the rest": 2}, "shares_within_0.3_eV_of_the_conduction_band_bottom_percent": {"Bi 6p": 58, "I 5p": 30, "H 1s": 1, "Cu 3d": 1, "the rest": 10}, "shares_of_the_highest_filled_state_percent": {"Cu 3d": 58, "I 5p": 39, "Bi 6s": 1, "Bi 6p": 1, "the rest": 1}, "shares_of_the_lowest_empty_state_percent": {"Bi 6p": 57, "I 5p": 28, "Cu 3d": 2, "H 1s": 1, "the rest": 11}}, "ground_state": {"method": "r²SCAN+rVV10", "program": "our DFT code", "energy_above_hull_meV_per_atom": 55, "magnetic_order": "none"}, "notes_on_the_results": {"notes": ["What a shell has below the lowest energy that is counted, as in the 2s bands of N, O and F, is left out, so its count can be short. That limit may run through a band here, so the marks and centres of N 2p may depend on it.", "The remaining notes are on the crystal's structure and ground state.", "The ground state's band edges weren't searched for again with spin–orbit coupling, so its gap with that may be too wide."]}, "run_times": {"this_property": ["Our DFT code, r²SCAN+rVV10 single point with density of states (72 atoms, 3×3×3 k-mesh, 210-point k-mesh for the density of states): 5.3 min on 16 vCPUs (AMD EPYC)."]}}